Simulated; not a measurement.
{"material": "amorphous Al₀.₈Tm₀.₂O₁.₅ on GaAs", "family": "amorphous insulators on silicon, germanium and other cubic channels", "design": {"channel": "GaAs", "host": "Al", "guest": "Tm", "share": 0.2, "nitrogen": 0}, "what": "one periodic stack of amorphous Al₀.₈Tm₀.₂O₁.₅ and GaAs(001), with two interfaces", "formula": "Al48Ga48Tm12As40O102", "method": "A stack is periodic, with two abrupt interfaces on GaAs(001), and has no native oxide, interlayer, hydrogen or fixed charge. Both of the channel's faces end in Ga. The insulator has just enough extra anions to take the electrons of the faces' cut bonds. The insulator was melted and quenched between the faces by the learned potential PET-MAD, with every mass set to 25 u, under restraints that keep the channel whole, its back bonds free of anions, the anions apart and the film unpolarised. Then r²SCAN relaxed it for up to about eight steps at one k-point, with the channel's inner planes held, and lined up the two sides by the potentials at their atoms. The insulator's edges are medians over 6 cells of the glass alone, which PET-MAD quenched and r²SCAN relaxed. They are from PBE0 with 1/ε∞ of exact exchange, in one snapshot of PET-MAD's zero-point and 300 K vibrations. The channel's edges are HSE06's at r²SCAN's lattice, with the valence edge raised as spin–orbit coupling raises r²SCAN's. The code is our DFT code, but for the channel's lattice and spin–orbit shift and the glass's ε∞, which are VASP's.", "check_against_measurements": {"summary": "This method failed its check, against internal photoemission from one group on 12 channels and photoemission from seven groups on silicon. Between channels, a change in the insulator's conduction edge over the channel's valence edge was 0.68 eV off (root mean square), where 0.5 was allowed and predicting no change gives 0.70. A change of insulator was 0.69 eV off for electrons, against 0.64, and 0.87 for holes, against 0.92. Without silica, both were about twice as far off as predicting no change. Against internal photoemission, the conduction edges of insulators other than silica lay 0.5 eV too low on silicon, on average, and 0.5 eV too high on germanium. Barriers for holes were 0.7 eV too high on average, and Al₂O₃'s and HfO₂'s on silicon 0.9 to 2.3 eV too high. Nine of the alloy channels weren't compared, SiGe among them. The channel's gap, which the barrier for electrons subtracts, is unchecked, as are the density, the permittivity and the bonds.", "properties": {}}, "known_limit": "Where our DFT code holds a lanthanide's 4f shell in the core, it uses pslibrary's PAW files with an added f projector. That projector was set by agreement with VASP, so a repeat in VASP isn't wholly independent.", "caveats": ["The potential feels no long-range field, and it sets where the ions near the interface end up, and so the interface's dipole. Melting eight pairs again in r²SCAN moved their mean barriers by up to 0.7 eV, and the standard errors leave that out.", "A stack has a gap if r²SCAN gives it over 0.3 eV at its one k-point. The others are averaged in, and the mean is unsound if they are the majority.", "The learned potential treated Tm as Lu. DFT has Tm with its 4f shell in the core, so the edges leave out any 4f levels.", "By our own rule, a cell is partly crystallised if its cations' strongest Bragg peak is over half a perfect crystal's. Glassy ones have 0.15 to 0.4 of it, and some lie between.", "The hybrid's gaps of these glasses can miss those of real films by about 2 eV either way. Silica's is 9.9 eV against a measured 8.9 (Afanas'ev and Stesmans, 2000)."], "against_photoemission": "This very pair wasn't compared. In the check's Al₂O₃ on GaAs, the insulator's conduction edge over the channel's valence edge is 0.12 eV below one group's measured value, and the barrier for holes is 1.19 eV above what follows from that group's gap of the insulator. This design may miss by another amount.", "this_stack": {"electron_barrier_ev": 2.719, "hole_barrier_ev": 2.965, "r2scan_gap_at_one_k_point_ev": 1.846}, "mean_of_all_stacks": {"electron_barrier_ev": 2.461, "hole_barrier_ev": 3.223, "percent_with_a_gap": 100.0}, "partly_crystallised": false, "strongest_bragg_peak_of_the_cations": 0.21, "mean_atom_of_the_channel_faces": {"bonds_to_insulator_anions": 2.062, "bonds_to_insulator_cations": 0.25, "bonds_along_the_face": 0.0, "share_with_under_four_bonds": 0.0}, "largest_force_left_ev_angstrom": 0.053, "quench_ps": 13.8, "structure_from_learned_potential": {"lattice_angstrom": [[11.336, 0.0, 0.0], [0.0, 11.336, 0.0], [0.0, 0.0, 31.213]], "sites_fractional": [["Ga", 0.9902, 0.9854, 0.4584], ["Ga", 0.2807, 0.295, 0.4543], ["Ga", 0.0514, 0.5523, 0.4594], ["Ga", 0.252, 0.7625, 0.4477], ["Ga", 0.4755, 0.9683, 0.4458], ["Ga", 0.7607, 0.2718, 0.4554], ["Ga", 0.5115, 0.4999, 0.4558], ["Ga", 0.7719, 0.7865, 0.454], ["As", 0.1322, 0.3938, 0.4113], ["As", 0.3734, 0.1332, 0.4111], ["As", 0.1199, 0.8836, 0.4062], ["As", 0.3871, 0.6304, 0.41], ["As", 0.6348, 0.3847, 0.4071], ["As", 0.8812, 0.1316, 0.4147], ["As", 0.6312, 0.8783, 0.4048], ["As", 0.8848, 0.6337, 0.4146], ["Ga", 0.0054, 0.2567, 0.366], ["Ga", 0.2501, 0.0069, 0.3634], ["Ga", 0.0006, 0.7519, 0.3631], ["Ga", 0.2584, 0.5059, 0.3632], ["Ga", 0.5032, 0.2528, 0.3639], ["Ga", 0.7563, 0.0106, 0.3635], ["Ga", 0.5051, 0.7511, 0.3619], ["Ga", 0.76, 0.5099, 0.3639], ["As", 0.125, 0.125, 0.3178], ["As", 0.375, 0.375, 0.3178], ["As", 0.125, 0.625, 0.3178], ["As", 0.375, 0.875, 0.3178], ["As", 0.625, 0.125, 0.3178], ["As", 0.875, 0.375, 0.3178], ["As", 0.625, 0.625, 0.3178], ["As", 0.875, 0.875, 0.3178], ["Ga", 0.0, 0.0, 0.2724], ["Ga", 0.25, 0.25, 0.2724], ["Ga", 0.0, 0.5, 0.2724], ["Ga", 0.25, 0.75, 0.2724], ["Ga", 0.5, 0.0, 0.2724], ["Ga", 0.75, 0.25, 0.2724], ["Ga", 0.5, 0.5, 0.2724], ["Ga", 0.75, 0.75, 0.2724], ["As", 0.125, 0.375, 0.227], ["As", 0.375, 0.125, 0.227], ["As", 0.125, 0.875, 0.227], ["As", 0.375, 0.625, 0.227], ["As", 0.625, 0.375, 0.227], ["As", 0.875, 0.125, 0.227], ["As", 0.625, 0.875, 0.227], ["As", 0.875, 0.625, 0.227], ["Ga", 0.0, 0.25, 0.1816], ["Ga", 0.25, 0.0, 0.1816], ["Ga", 0.0, 0.75, 0.1816], ["Ga", 0.25, 0.5, 0.1816], ["Ga", 0.5, 0.25, 0.1816], ["Ga", 0.75, 0.0, 0.1816], ["Ga", 0.5, 0.75, 0.1816], ["Ga", 0.75, 0.5, 0.1816], ["As", 0.125, 0.125, 0.1362], ["As", 0.375, 0.375, 0.1362], ["As", 0.125, 0.625, 0.1362], ["As", 0.375, 0.875, 0.1362], ["As", 0.625, 0.125, 0.1362], ["As", 0.875, 0.375, 0.1362], ["As", 0.625, 0.625, 0.1362], ["As", 0.875, 0.875, 0.1362], ["Ga", 0.9939, 0.9993, 0.0893], ["Ga", 0.2493, 0.2522, 0.0898], ["Ga", 0.9972, 0.5007, 0.0889], ["Ga", 0.2511, 0.7536, 0.09], ["Ga", 0.4908, 0.0065, 0.0914], ["Ga", 0.7533, 0.2469, 0.0901], ["Ga", 0.4984, 0.5015, 0.0908], ["Ga", 0.7522, 0.7509, 0.0905], ["As", 0.1241, 0.3742, 0.0432], ["As", 0.3709, 0.1324, 0.0412], ["As", 0.1168, 0.8648, 0.044], ["As", 0.3808, 0.6308, 0.0403], ["As", 0.6207, 0.3743, 0.0478], ["As", 0.8841, 0.1334, 0.0415], ["As", 0.6274, 0.8888, 0.0505], ["As", 0.8683, 0.6208, 0.0406], ["Ga", 0.0049, 0.2684, 0.9865], ["Ga", 0.212, 0.023, 0.0044], ["Ga", 0.0136, 0.716, 0.9944], ["Ga", 0.2318, 0.5182, 0.0004], ["Ga", 0.5117, 0.2552, 0.9962], ["Ga", 0.7135, 0.0474, 0.0045], ["Ga", 0.5282, 0.7547, 0.0026], ["Ga", 0.7666, 0.4621, 0.9998], ["O", 0.4992, 0.7308, 0.5624], ["Al", 0.1989, 0.2188, 0.7275], ["O", 0.4665, 0.3251, 0.9442], ["Al", 0.9672, 0.2655, 0.8879], ["O", 0.4029, 0.4608, 0.7724], ["Tm", 0.7154, 0.447, 0.7221], ["O", 0.6506, 0.5711, 0.77], ["O", 0.9227, 0.459, 0.6585], ["O", 0.0353, 0.4954, 0.514], ["O", 0.5122, 0.5405, 0.6109], ["O", 0.0898, 0.5052, 0.8724], ["O", 0.0762, 0.5723, 0.7913], ["O", 0.6705, 0.1501, 0.646], ["O", 0.7013, 0.7941, 0.8074], ["Al", 0.5759, 0.5942, 0.6613], ["O", 0.6324, 0.2473, 0.4972], ["Al", 0.9072, 0.105, 0.8034], ["Al", 0.5203, 0.8488, 0.6202], ["O", 0.7672, 0.0405, 0.8205], ["O", 0.0756, 0.0012, 0.8963], ["Tm", 0.8611, 0.6303, 0.6286], ["Al", 0.0809, 0.959, 0.5548], ["O", 0.7325, 0.0694, 0.5552], ["O", 0.8146, 0.3773, 0.4996], ["Al", 0.4755, 0.8377, 0.7046], ["O", 0.5178, 0.6753, 0.8217], ["Al", 0.6884, 0.639, 0.8192], ["Al", 0.2929, 0.3374, 0.6479], ["Tm", 0.7992, 0.3071, 0.628], ["O", 0.0889, 0.7626, 0.8606], ["Al", 0.9912, 0.9069, 0.6381], ["O", 0.64, 0.7102, 0.9572], ["O", 0.8745, 0.8907, 0.4837], ["O", 0.3681, 0.8185, 0.8796], ["O", 0.4462, 0.7271, 0.747], ["O", 0.4939, 0.8718, 0.9615], ["Al", 0.549, 0.8063, 0.7843], ["Al", 0.6208, 0.0569, 0.6931], ["Al", 0.6226, 0.5888, 0.9223], ["O", 0.1528, 0.8927, 0.6479], ["Al", 0.0468, 0.4318, 0.6188], ["O", 0.395, 0.3891, 0.8652], ["O", 0.6515, 0.8991, 0.5972], ["Tm", 0.1513, 0.623, 0.5525], ["Al", 0.3957, 0.445, 0.9171], ["O", 0.8665, 0.8676, 0.8813], ["Al", 0.3917, 0.9696, 0.8458], ["O", 0.6843, 0.7644, 0.5027], ["O", 0.2615, 0.4674, 0.9432], ["O", 0.0979, 0.5857, 0.9716], ["O", 0.2392, 0.9928, 0.835], ["O", 0.5996, 0.5204, 0.5114], ["O", 0.1908, 0.8488, 0.5575], ["O", 0.9011, 0.7972, 0.6582], ["O", 0.0174, 0.2366, 0.5075], ["O", 0.2969, 0.0968, 0.5399], ["O", 0.6298, 0.2454, 0.8641], ["Al", 0.9378, 0.6121, 0.7716], ["O", 0.359, 0.943, 0.7177], ["O", 0.175, 0.1039, 0.6891], ["O", 0.9124, 0.617, 0.91], ["Tm", 0.9166, 0.9899, 0.9324], ["O", 0.857, 0.3415, 0.9784], ["Al", 0.2087, 0.9547, 0.7016], ["O", 0.9945, 0.8161, 0.9498], ["O", 0.467, 0.5865, 0.909], ["Tm", 0.3842, 0.9338, 0.5358], ["O", 0.2059, 0.4345, 0.6171], ["Tm", 0.0131, 0.3653, 0.7984], ["Al", 0.1365, 0.6203, 0.8396], ["Tm", 0.7881, 0.8728, 0.5501], ["O", 0.5352, 0.9564, 0.6633], ["O", 0.9075, 0.4734, 0.743], ["Al", 0.4097, 0.0469, 0.7622], ["Al", 0.1066, 0.4795, 0.9262], ["O", 0.2666, 0.9804, 0.9494], ["O", 0.9389, 0.3614, 0.5822], ["O", 0.9607, 0.8934, 0.5811], ["Al", 0.1072, 0.9227, 0.8496], ["O", 0.9725, 0.0568, 0.6535], ["Al", 0.9566, 0.3639, 0.5263], ["Al", 0.493, 0.5842, 0.7596], ["O", 0.0616, 0.2912, 0.6536], ["O", 0.405, 0.3916, 0.4773], ["O", 0.6342, 0.1651, 0.9728], ["Al", 0.8845, 0.0993, 0.6991], ["Al", 0.4113, 0.6746, 0.8627], ["Al", 0.6734, 0.3827, 0.5249], ["O", 0.0913, 0.0195, 0.5032], ["Tm", 0.7274, 0.2866, 0.9213], ["O", 0.8491, 0.5922, 0.8186], ["O", 0.2666, 0.1281, 0.7658], ["O", 0.629, 0.878, 0.8819], ["O", 0.3596, 0.8678, 0.4719], ["Al", 0.4511, 0.3754, 0.7177], ["O", 0.2763, 0.6803, 0.6068], ["Al", 0.2486, 0.8288, 0.6102], ["Al", 0.3464, 0.3949, 0.5309], ["O", 0.0547, 0.3311, 0.9307], ["Al", 0.1816, 0.0904, 0.9202], ["O", 0.996, 0.9577, 0.8141], ["O", 0.1271, 0.8765, 0.7369], ["Al", 0.6079, 0.1178, 0.5263], ["Al", 0.3734, 0.1769, 0.5804], ["Al", 0.2516, 0.1679, 0.8241], ["Al", 0.6432, 0.0545, 0.6037], ["Al", 0.4024, 0.6204, 0.5838], ["Tm", 0.7734, 0.808, 0.7109], ["Al", 0.9983, 0.902, 0.7617], ["O", 0.7652, 0.0004, 0.6992], ["O", 0.7474, 0.9465, 0.9596], ["O", 0.7191, 0.6418, 0.6801], ["O", 0.0257, 0.5861, 0.5994], ["O", 0.4999, 0.7365, 0.6587], ["Al", 0.9635, 0.7552, 0.8985], ["Tm", 0.4554, 0.2106, 0.8837], ["Al", 0.9714, 0.3568, 0.6999], ["O", 0.8639, 0.3789, 0.8756], ["Al", 0.7449, 0.903, 0.8461], ["O", 0.4507, 0.3415, 0.6561], ["Al", 0.1421, 0.1656, 0.5281], ["O", 0.6711, 0.4284, 0.653], ["Tm", 0.6555, 0.1995, 0.796], ["O", 0.5118, 0.5223, 0.7059], ["O", 0.9429, 0.0486, 0.748], ["O", 0.0974, 0.0984, 0.581], ["Al", 0.3875, 0.9123, 0.9253], ["O", 0.2359, 0.2949, 0.5132], ["O", 0.6805, 0.4662, 0.9483], ["O", 0.876, 0.1669, 0.9162], ["O", 0.4282, 0.3249, 0.5712], ["O", 0.2723, 0.1973, 0.6223], ["O", 0.2508, 0.1838, 0.8843], ["O", 0.5461, 0.0999, 0.7407], ["O", 0.8507, 0.2541, 0.6942], ["O", 0.6076, 0.8597, 0.7343], ["O", 0.4604, 0.9267, 0.7989], ["O", 0.3814, 0.9031, 0.6039], ["O", 0.6929, 0.579, 0.8727], ["Al", 0.3193, 0.4366, 0.819], ["O", 0.104, 0.1237, 0.9711], ["O", 0.2957, 0.3265, 0.7069], ["O", 0.6641, 0.3453, 0.5781], ["Al", 0.1144, 0.1482, 0.6369], ["O", 0.0115, 0.201, 0.8382], ["O", 0.4162, 0.1346, 0.821], ["Al", 0.6304, 0.6621, 0.54], ["O", 0.2916, 0.5931, 0.8393], ["O", 0.9148, 0.7628, 0.7547], ["Al", 0.8462, 0.5314, 0.8716], ["O", 0.4428, 0.0267, 0.8952], ["O", 0.5347, 0.007, 0.4989], ["O", 0.7508, 0.6754, 0.5757], ["O", 0.1526, 0.6713, 0.4814], ["Al", 0.5462, 0.3858, 0.6144], ["O", 0.8362, 0.2457, 0.7876], ["O", 0.2115, 0.3247, 0.8111], ["O", 0.587, 0.3254, 0.744], ["O", 0.3267, 0.5427, 0.5428], ["O", 0.0667, 0.295, 0.7394], ["Al", 0.6391, 0.8598, 0.9354], ["O", 0.5139, 0.1045, 0.5746]]}, "structure_after_r2scan": {"lattice_angstrom": [[11.336, 0.0, 0.0], [0.0, 11.336, 0.0], [0.0, 0.0, 31.213]], "sites_fractional": [["Ga", 0.9857, 0.9755, 0.459], ["Ga", 0.2775, 0.2818, 0.4542], ["Ga", 0.0509, 0.5429, 0.4592], ["Ga", 0.252, 0.7563, 0.449], ["Ga", 0.4752, 0.9628, 0.4469], ["Ga", 0.7589, 0.2607, 0.4558], ["Ga", 0.5097, 0.4876, 0.4568], ["Ga", 0.7662, 0.7777, 0.4531], ["As", 0.1322, 0.3867, 0.4111], ["As", 0.3731, 0.1259, 0.4108], ["As", 0.1197, 0.8779, 0.4068], ["As", 0.3874, 0.6236, 0.411], ["As", 0.6349, 0.3772, 0.4074], ["As", 0.881, 0.1249, 0.4147], ["As", 0.6289, 0.8744, 0.4042], ["As", 0.8841, 0.6281, 0.4145], ["Ga", 0.0036, 0.2539, 0.3661], ["Ga", 0.2479, 0.0031, 0.3636], ["Ga", 0.9988, 0.7491, 0.3635], ["Ga", 0.257, 0.5034, 0.3638], ["Ga", 0.5014, 0.2498, 0.3642], ["Ga", 0.7545, 0.0078, 0.3637], ["Ga", 0.502, 0.7474, 0.3623], ["Ga", 0.7581, 0.507, 0.3645], ["As", 0.125, 0.125, 0.3178], ["As", 0.375, 0.375, 0.3178], ["As", 0.125, 0.625, 0.3178], ["As", 0.375, 0.875, 0.3178], ["As", 0.625, 0.125, 0.3178], ["As", 0.875, 0.375, 0.3178], ["As", 0.625, 0.625, 0.3178], ["As", 0.875, 0.875, 0.3178], ["Ga", 0.0, 0.0, 0.2724], ["Ga", 0.25, 0.25, 0.2724], ["Ga", 0.0, 0.5, 0.2724], ["Ga", 0.25, 0.75, 0.2724], ["Ga", 0.5, 0.0, 0.2724], ["Ga", 0.75, 0.25, 0.2724], ["Ga", 0.5, 0.5, 0.2724], ["Ga", 0.75, 0.75, 0.2724], ["As", 0.125, 0.375, 0.227], ["As", 0.375, 0.125, 0.227], ["As", 0.125, 0.875, 0.227], ["As", 0.375, 0.625, 0.227], ["As", 0.625, 0.375, 0.227], ["As", 0.875, 0.125, 0.227], ["As", 0.625, 0.875, 0.227], ["As", 0.875, 0.625, 0.227], ["Ga", 0.0, 0.25, 0.1816], ["Ga", 0.25, 0.0, 0.1816], ["Ga", 0.0, 0.75, 0.1816], ["Ga", 0.25, 0.5, 0.1816], ["Ga", 0.5, 0.25, 0.1816], ["Ga", 0.75, 0.0, 0.1816], ["Ga", 0.5, 0.75, 0.1816], ["Ga", 0.75, 0.5, 0.1816], ["As", 0.125, 0.125, 0.1362], ["As", 0.375, 0.375, 0.1362], ["As", 0.125, 0.625, 0.1362], ["As", 0.375, 0.875, 0.1362], ["As", 0.625, 0.125, 0.1362], ["As", 0.875, 0.375, 0.1362], ["As", 0.625, 0.625, 0.1362], ["As", 0.875, 0.875, 0.1362], ["Ga", 0.993, 0.9991, 0.0893], ["Ga", 0.248, 0.2522, 0.0897], ["Ga", 0.9984, 0.4983, 0.0886], ["Ga", 0.2527, 0.7508, 0.0896], ["Ga", 0.4917, 0.0041, 0.0916], ["Ga", 0.7548, 0.2448, 0.0903], ["Ga", 0.4965, 0.5023, 0.0908], ["Ga", 0.7529, 0.7494, 0.0909], ["As", 0.1201, 0.3684, 0.042], ["As", 0.3676, 0.1267, 0.0422], ["As", 0.115, 0.8629, 0.0448], ["As", 0.377, 0.6243, 0.039], ["As", 0.6197, 0.3717, 0.0497], ["As", 0.8802, 0.1281, 0.0406], ["As", 0.6262, 0.8835, 0.0504], ["As", 0.8654, 0.6171, 0.0415], ["Ga", 0.0009, 0.2616, 0.9842], ["Ga", 0.2079, 0.0198, 0.0044], ["Ga", 0.012, 0.7147, 0.997], ["Ga", 0.2237, 0.5123, 0.998], ["Ga", 0.5066, 0.252, 0.0001], ["Ga", 0.7078, 0.04, 0.0037], ["Ga", 0.5278, 0.747, 0.0031], ["Ga", 0.7638, 0.4564, 0.0011], ["O", 0.4868, 0.7055, 0.558], ["Al", 0.2016, 0.1942, 0.7272], ["O", 0.45, 0.3213, 0.95], ["Al", 0.9557, 0.2613, 0.8869], ["O", 0.4015, 0.4364, 0.7754], ["Tm", 0.7289, 0.3772, 0.7353], ["O", 0.6504, 0.5347, 0.7742], ["O", 0.9265, 0.444, 0.6598], ["O", 0.0357, 0.4806, 0.5129], ["O", 0.5106, 0.52, 0.612], ["O", 0.0955, 0.4775, 0.8652], ["O", 0.0841, 0.5706, 0.7893], ["O", 0.6765, 0.14, 0.6461], ["O", 0.7019, 0.7776, 0.8036], ["Al", 0.5824, 0.5602, 0.6631], ["O", 0.635, 0.2335, 0.4982], ["Al", 0.8786, 0.1156, 0.8002], ["Al", 0.5135, 0.8329, 0.6233], ["O", 0.7599, 0.027, 0.8217], ["O", 0.072, 0.9864, 0.8952], ["Tm", 0.8561, 0.616, 0.6288], ["Al", 0.0782, 0.9375, 0.555], ["O", 0.7302, 0.0534, 0.5599], ["O", 0.8156, 0.3645, 0.4995], ["Al", 0.4557, 0.7828, 0.7087], ["O", 0.526, 0.6629, 0.826], ["Al", 0.6893, 0.6227, 0.8197], ["Al", 0.2896, 0.3194, 0.647], ["Tm", 0.7991, 0.2924, 0.6289], ["O", 0.0985, 0.7451, 0.8639], ["Al", 0.9828, 0.8914, 0.6375], ["O", 0.6399, 0.7038, 0.9575], ["O", 0.8674, 0.8823, 0.4827], ["O", 0.3659, 0.8033, 0.8801], ["O", 0.4359, 0.6918, 0.7537], ["O", 0.4884, 0.8593, 0.9616], ["Al", 0.5444, 0.7844, 0.7855], ["Al", 0.6211, 0.0482, 0.6922], ["Al", 0.6212, 0.5805, 0.9236], ["O", 0.1435, 0.8708, 0.6464], ["Al", 0.0447, 0.4181, 0.619], ["O", 0.3946, 0.3726, 0.8694], ["O", 0.6247, 0.8767, 0.5879], ["Tm", 0.149, 0.6093, 0.5525], ["Al", 0.3867, 0.4384, 0.9195], ["O", 0.862, 0.8393, 0.8808], ["Al", 0.3963, 0.9556, 0.8467], ["O", 0.6788, 0.7492, 0.5011], ["O", 0.2472, 0.471, 0.94], ["O", 0.0914, 0.5852, 0.9729], ["O", 0.2429, 0.9784, 0.8352], ["O", 0.5986, 0.5046, 0.5111], ["O", 0.1827, 0.8223, 0.5576], ["O", 0.8906, 0.7855, 0.6582], ["O", 0.0188, 0.2198, 0.5081], ["O", 0.2953, 0.0708, 0.5403], ["O", 0.6196, 0.2264, 0.8698], ["Al", 0.9406, 0.5997, 0.7711], ["O", 0.3519, 0.9035, 0.7124], ["O", 0.1788, 0.0825, 0.6878], ["O", 0.9434, 0.5886, 0.9087], ["Tm", 0.9071, 0.9756, 0.9285], ["O", 0.8522, 0.335, 0.9803], ["Al", 0.1998, 0.9304, 0.6975], ["O", 0.9854, 0.8061, 0.9503], ["O", 0.4667, 0.575, 0.9103], ["Tm", 0.4027, 0.9121, 0.538], ["O", 0.2023, 0.4185, 0.6183], ["Tm", 0.0461, 0.3671, 0.7987], ["Al", 0.1433, 0.6074, 0.8389], ["Tm", 0.7806, 0.8599, 0.5493], ["O", 0.552, 0.9588, 0.6544], ["O", 0.9209, 0.4531, 0.7461], ["Al", 0.4025, 0.0064, 0.7544], ["Al", 0.0848, 0.484, 0.9225], ["O", 0.2592, 0.9676, 0.9501], ["O", 0.9384, 0.3477, 0.582], ["O", 0.9539, 0.8777, 0.5809], ["Al", 0.1111, 0.906, 0.8492], ["O", 0.9689, 0.0394, 0.6559], ["Al", 0.9581, 0.3487, 0.5261], ["Al", 0.496, 0.5502, 0.7607], ["O", 0.0579, 0.2714, 0.6537], ["O", 0.4009, 0.3792, 0.4763], ["O", 0.6246, 0.1598, 0.9744], ["Al", 0.8805, 0.0842, 0.7008], ["Al", 0.4133, 0.6609, 0.8641], ["Al", 0.6751, 0.3699, 0.5256], ["O", 0.0878, 0.0006, 0.5037], ["Tm", 0.7227, 0.2768, 0.9241], ["O", 0.8525, 0.5796, 0.8188], ["O", 0.278, 0.1043, 0.7648], ["O", 0.6273, 0.8639, 0.8792], ["O", 0.362, 0.8603, 0.4726], ["Al", 0.4446, 0.3534, 0.7157], ["O", 0.274, 0.6592, 0.6077], ["Al", 0.2433, 0.8065, 0.6097], ["Al", 0.3456, 0.3766, 0.5305], ["O", 0.0434, 0.3305, 0.9292], ["Al", 0.1751, 0.0769, 0.9198], ["O", 0.9951, 0.9258, 0.8158], ["O", 0.1172, 0.8681, 0.7357], ["Al", 0.6113, 0.1056, 0.5292], ["Al", 0.3687, 0.1587, 0.579], ["Al", 0.2653, 0.1469, 0.8239], ["Al", 0.6302, 0.0315, 0.6076], ["Al", 0.3991, 0.598, 0.5844], ["Tm", 0.7637, 0.791, 0.7116], ["Al", 0.9913, 0.8897, 0.7629], ["O", 0.7602, 0.9865, 0.7032], ["O", 0.7367, 0.9435, 0.9569], ["O", 0.7135, 0.6346, 0.6777], ["O", 0.0219, 0.5713, 0.599], ["O", 0.4931, 0.7155, 0.6596], ["Al", 0.9699, 0.739, 0.8994], ["Tm", 0.4483, 0.1956, 0.8923], ["Al", 0.9785, 0.3401, 0.7002], ["O", 0.8473, 0.3705, 0.8788], ["Al", 0.7462, 0.8829, 0.8441], ["O", 0.4478, 0.3186, 0.6555], ["Al", 0.1422, 0.1437, 0.5284], ["O", 0.6683, 0.4102, 0.6567], ["Tm", 0.6128, 0.1683, 0.8001], ["O", 0.4989, 0.5022, 0.7063], ["O", 0.9358, 0.0428, 0.7518], ["O", 0.0936, 0.0771, 0.5816], ["Al", 0.3782, 0.8959, 0.9264], ["O", 0.238, 0.2727, 0.513], ["O", 0.6741, 0.4576, 0.9502], ["O", 0.8757, 0.1588, 0.9177], ["O", 0.4271, 0.3065, 0.5708], ["O", 0.2674, 0.1816, 0.6207], ["O", 0.2469, 0.1675, 0.8839], ["O", 0.5352, 0.0712, 0.7385], ["O", 0.8515, 0.2409, 0.697], ["O", 0.5881, 0.8308, 0.7322], ["O", 0.4538, 0.9078, 0.7977], ["O", 0.3746, 0.8832, 0.6062], ["O", 0.7029, 0.5812, 0.8759], ["Al", 0.3253, 0.4177, 0.8226], ["O", 0.1042, 0.1202, 0.9703], ["O", 0.2915, 0.3065, 0.7061], ["O", 0.6649, 0.3332, 0.5789], ["Al", 0.112, 0.1305, 0.6365], ["O", 0.9809, 0.2069, 0.8338], ["O", 0.4245, 0.1223, 0.8266], ["Al", 0.625, 0.6483, 0.5392], ["O", 0.297, 0.5764, 0.8406], ["O", 0.9116, 0.7473, 0.7535], ["Al", 0.8483, 0.5206, 0.8717], ["O", 0.44, 0.0088, 0.8975], ["O", 0.5426, 0.9968, 0.4988], ["O", 0.7467, 0.661, 0.5746], ["O", 0.1512, 0.6613, 0.4806], ["Al", 0.5443, 0.3653, 0.6146], ["O", 0.7835, 0.2346, 0.7812], ["O", 0.2232, 0.3014, 0.811], ["O", 0.5665, 0.2938, 0.7452], ["O", 0.3215, 0.5219, 0.5433], ["O", 0.0715, 0.273, 0.7403], ["Al", 0.6314, 0.8514, 0.9333], ["O", 0.5097, 0.0893, 0.5749]]}, "definitions": "The barrier for holes is the channel's valence edge less the insulator's, and that for electrons is the insulator's conduction edge less the channel's. By our own rule, the glass's valence edge passes over one filled level for every 20 anions, which in oxides usually puts it 0.2 to 0.7 eV under the highest, and with nitrogen can put it further. Its conduction edge passes over up to as many empty levels that are spread over fewer than ten atoms.", "run_times": ["r²SCAN and HSE06 on the channel's crystal in our DFT code (8 atoms): 46 s on 16 vCPUs (Intel Xeon).", "melt, quench and vibrations of the glass with PET-MAD, 6 runs (115 atoms): 1,671 to 4,389 s each on 4 vCPUs (AMD EPYC, Intel Xeon).", "r²SCAN relaxation of the glass in our DFT code, 6 runs (115 atoms): 148 to 397 s each on 16 vCPUs (AMD EPYC, Intel Xeon).", "levels of the glass in our DFT code, once with HSE06 and twice with dielectric-dependent PBE0, 6 runs (115 atoms): 189 to 371 s each on 16 vCPUs (AMD EPYC, Intel Xeon).", "melt and quench of the insulator on the channel with PET-MAD, 10 runs (250 atoms): 605 to 2,055 s each on 16 vCPUs (AMD EPYC, Intel Xeon).", "r²SCAN relaxation of the stack in our DFT code, 10 runs (250 atoms): 221 to 804 s each on 16 vCPUs (AMD EPYC, Intel Xeon)."]}